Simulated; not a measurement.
{"formula": "K2Na2Nd4Nb2O13", "space_group": "C2/c", "property": "elastic stiffness", "method": {"name": "r²SCAN, from the stresses under strains of about 1% with the atoms relaxed, at 0 K", "program": "our DFT code", "known_error": "In our tests of r²SCAN on semiconductors and insulators without moments, the bulk modulus was typically 6% from the measured one (167 crystals), and the shear modulus 4%, mostly too high (57)."}, "notes": ["The constants are the independent ones, in Voigt's notation, with x along a and y in the plane of a and b.", "The first three moduli are a polycrystal's, as Hill's means of Reuss's and Voigt's bounds, and they give the sound speeds and the Debye temperature. The hydrostatic bulk modulus is a single crystal's, in the limit of zero pressure. The minimum conductivity is Cahill's estimate of what vibrations alone would carry in the same solid fully disordered, at high temperature, and isn't the crystal's.", "An elastically stable crystal can still have unstable vibrations.", "With 4f held in the core, any softening from those electrons' order or their response to a strain is left out. In our tests on 19 such crystals of trivalent lanthanides, eight of them elements, the bulk modulus was typically 4% from the measured one.", "The remaining notes are on the crystal's structure and ground state.", "Nd is calculated as trivalent, with its 4f electrons held in the core, so their moment and levels are left out. Its PAW file is pslibrary's, regenerated with an added f projector that was set by agreement with VASP.", "The gap in r²SCAN is usually too narrow, but the 4f levels that are left out, above all Pr's and Tb's, can really lie inside a wide gap, and make the real one narrower still."], "structure": {"cell": {"a": 24.373, "b": 5.736, "c": 11.352, "beta": 116.68}, "sites": [["K", "8f", 0.2492, 0.0502, 0.1327], ["Na", "8f", 0.1595, 0.465, 0.5245], ["Nd", "8f", 0.0641, 0.0451, 0.951], ["Nd", "8f", 0.0642, 0.4631, 0.6744], ["Nb", "8f", 0.1531, 0.0322, 0.2847], ["O", "4e", 0, 0.7417, 0.25], ["O", "8f", 0.0012, 0.2516, 0.4756], ["O", "8f", 0.105, 0.2291, 0.3435], ["O", "8f", 0.1327, 0.1922, 0.6419], ["O", "8f", 0.1341, 0.2682, 0.1427], ["O", "8f", 0.1368, 0.2243, 0.8779], ["O", "8f", 0.2366, 0.0619, 0.3772]], "relaxed_in": "r²SCAN", "starting_structure": "a measured one from the Crystallography Open Database"}, "values": {"bulk_modulus_GPa": 89.1, "shear_modulus_GPa": 44.8, "young_modulus_GPa": 115, "poisson_ratio": 0.28, "elastically_stable": true, "elastic_constants_GPa": {"C11": 132, "C12": 52.6, "C13": 62.1, "C22": 196, "C23": 49.8, "C33": 161, "C44": 42.1, "C55": 45.9, "C66": 35.9, "C15": -10.5, "C25": 3.5, "C35": -21.7, "C46": 2.6}, "density_g_per_cm3": 5.13, "hydrostatic_bulk_modulus_GPa": 87.2, "bulk_modulus_bounds_GPa": [87.2, 91.0], "shear_modulus_bounds_GPa": [43.1, 46.5], "universal_anisotropy_index": 0.43, "bulk_over_shear_modulus": 1.99, "young_moduli_along_x_y_z_GPa": [102, 167, 122], "linear_compressibilities_along_x_y_z_per_TPa": [4.87, 2.78, 3.83], "longitudinal_sound_speed_km_per_s": 5.39, "transverse_sound_speed_km_per_s": 2.96, "mean_sound_speed_km_per_s": 3.29, "debye_temperature_K": 394, "minimum_lattice_thermal_conductivity_W_per_m_K": 1.0}, "ground_state": {"method": "r²SCAN", "program": "our DFT code", "energy_above_hull_meV_per_atom": 0, "magnetic_order_without_4f_moments": "none"}, "run_times": {"this_property": ["Our DFT code, r²SCAN relaxation in a fixed cell for the elastic constants, 9 runs (46 atoms, 36 k-points): from 24 s (4 steps) to 2.0 min (6 steps) on 16 vCPUs, summing to 8.3 min."]}}